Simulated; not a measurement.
{"formula": "Ba2MgAg6Al", "space_group": "R-3m", "property": "optical response and colour of a metal", "method": {"name": "r²SCAN", "program": "dft", "known_error": "In our tests on 21 metals, its reflectance near 633 nm missed the measured one by 4 percentage points in the median, but by 19 to 28 in copper, TiN and AuAl₂, and in an earlier test by 38 in VN."}, "notes": ["The spectrum is that of independent particles, without local fields or spin–orbit coupling. The free electrons' damping isn't calculated, but taken as 0.1 eV. The transitions between bands are smeared by 0.1 eV, and their lifetimes, which would smooth peaks and dips, are left out.", "A reflectance is a flat surface's at normal incidence, and the colour is that of its mirror reflection in daylight. They and ε are means over polarisations. The film is free-standing and has that mean ε, and the sunlight is AM1.5G. The sphere is far smaller than the wavelength, and a value for a range is a mean over photon energy.", "r²SCAN puts the filled d bands of Ag too high, so any transitions from them begin too low, in a true metal by some tenths of an eV.", "The lowest plasmon is taken as the first energy at which ε₁ rises through zero with an ε₂ under 2, or under 5 if that zero is sharp. The strongest peak of energy loss can lie far higher."], "structure": {"cell": {"a": 6.977, "c": 18.504}, "sites": [["Ba", "6c", 0, 0, 0.2871], ["Mg", "3a", 0, 0, 0], ["Ag", "18h", 0.1347, 0.8653, 0.1197], ["Al", "3b", 0, 0, 0.5]], "relaxed_in": "r²SCAN", "starting_structure": "a calculated one from the Alexandria database"}, "values": {"unscreened_plasma_energy_of_free_electrons_eV": 3.6, "least_unscreened_plasma_energy_over_polarisations_eV": 2.83, "polarisation_of_plasmon_and_onset": "across c", "lowest_plasmon_eV": 7.7, "interband_onset_eV": null, "reflectance_percent": {"450 nm": 51, "550 nm": 68, "633 nm": 74, "650 nm": 73}, "permittivity_at_633_nm": {"ε1": -13, "ε2": 11}, "interband_ε2": {"0.5 eV": 74, "0.75 eV": 59, "1 eV": 34, "1.25 eV": 25, "1.5 eV": 20, "2 eV": 9.3, "3 eV": 5.5, "5 eV": 3.9}, "plasmonic_quality_−ε1/ε2_at_633_nm": 1.2, "colour_CIELAB": {"L*": 86, "a*": -1, "b*": 15, "C*": 15}, "sunlight_absorbed_by_an_opaque_piece_percent": 33, "daylight_through_a_10_nm_film_percent": 44, "width_of_hyperbolic_range_eV": 0.0, "absorption_of_a_small_sphere_in_water_um2_per_um3": {"400 to 700 nm": 35, "700 to 1350 nm": 4.7}, "mean_interband_ε2_from_800_to_2500_nm": 40}, "ground_state": {"method": "r²SCAN", "program": "dft", "energy_above_hull_meV_per_atom": 89, "magnetic_order": "none"}, "notes_on_the_results": {"notes": ["The free electrons' plasma energy is 3.60 eV (3.9 across c and 2.8 along c). The plasmon is given for light polarised across c, where the crystal conducts best. With the transitions between bands, the lowest plasmon lies at 7.70 eV, where that polarisation's ε₁ rises through zero and ε₂, with the free electrons' part, is 1.4. By axis, the lowest plasmons are: 7.70 eV across c and 7.98 eV (a zero at 0.48 eV is too damped) along c.", "For light polarised across c, the ε₂ of the transitions between bands is already over 1 at 0.3 eV, the lowest energy that is looked at, so no onset is given. A clear window, in which it stays under 1 just above the plasmon, is looked for only where the plasmon lies under 5 eV.", "At 633 nm, depending on the polarisation, it reflects 77% across c and 67% along c, a contrast of 9 points by the unrounded values.", "The absorption of a small sphere of it in water has no strong, clear peak between 0.5 and 5 eV, but rises to 93 μm² per μm³ by 5 eV. The sphere's plasmon needs ε₁ near −3.5 and a small ε₂.", "From 4.62 eV to 5.08 eV, ε₁ is negative for one polarisation and positive for another, and that is the widest of several such stretches. But to count as hyperbolic it has to be larger in size than ε₂ in both, and no such range is 0.05 eV wide. Within that stretch it comes nearest at 4.76 eV, where ε is −0.84 + 3.9i across c and 0.39 + 3.6i along c."]}, "run_times": {"this_property": ["r²SCAN single point with independent-particle optics (10 atoms, 320 k-points, 157 bands, k·p interpolation between the k-points): 2.2 min on 4 vCPUs (Intel Xeon)."]}}